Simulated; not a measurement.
{"formula": "Sr3Co2NbO9", "space_group": "C2", "property": "altermagnetism and spin splitting", "method": {"name": "r²SCAN+U (U = 2.3 eV on Co)", "program": "dft", "known_error": "Its classing of a given order agreed with a second analysis for all 137 antiferromagnets in our tests, so it is as sure as the calculated order and structure."}, "notes": ["These values belong to the calculated collinear order, which may well not be the real one, and another order would have others.", "In the calculated order, spins are opposed in all of the Co–Co pairs at 3.88 Å and in none at 3.90 Å. The real crystal's pattern can be another.", "The remaining notes are on the crystal's structure and ground state.", "In our tests on oxides, the gap in r²SCAN with a U missed measured ones by 0.5 eV on average, and was about as often too wide as too narrow.", "r²SCAN+U can choose the wrong magnetic order, or give one to a crystal that really has none.", "With a U, an order of the d orbitals can distort a crystal far more than it really does."], "values": {"is_altermagnet": false, "largest_spin_moment_within_a_sphere_μB": 2.63, "best_other_order_less_best_altermagnet_meV_per_magnetic_atom": -161}, "structure": {"cell": {"a": 9.607, "b": 5.559, "c": 6.803, "beta": 90.53}, "sites": [["Sr", "2a", 0, 0, 0], ["Sr", "4c", 0.1655, 0.5006, 0.3239], ["Co", "4c", 0.1667, 0.5024, 0.8389], ["Nb", "2b", 0, 0.0051, 0.5], ["O", "2a", 0, 0.4845, 0], ["O", "4c", 0.0824, 0.7708, 0.6727], ["O", "4c", 0.0851, 0.273, 0.6656], ["O", "4c", 0.1669, 0.0114, 0.3352], ["O", "4c", 0.25, 0.2051, 0.9941]], "relaxed_in": "r²SCAN+U (U = 2.3 eV on Co)", "starting_structure": "a calculated one from the Alexandria database"}, "ground_state": {"method": "r²SCAN+U", "program": "dft", "energy_above_hull_meV_per_atom": 36, "magnetic_order": "antiferromagnetic"}, "notes_on_the_results": {"notes": ["It isn't an altermagnet, since a translation takes one spin's atoms to the other's, which makes the two spins' bands the same at every k-point. Of the orders that were searched, the best altermagnet lies 161 meV per Co higher. That compares the best order of each sort on the structure and k-points of the search's rougher runs, and so leaves out what each gains by relaxing.", "The remaining notes are on the crystal's structure and ground state.", "The crystal's relaxation began in space group P-3m1 with 15 atoms in the primitive cell, and didn't keep that symmetry."]}}